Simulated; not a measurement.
{"formula": "Y6InGa2", "space_group": "Immm", "property": "optical response and colour of a metal", "method": {"name": "r²SCAN", "program": "dft", "known_error": "In our tests on 21 metals, its reflectance near 633 nm missed the measured one by 4 percentage points in the median, but by 19 to 28 in copper, TiN and AuAl₂, and in an earlier test by 38 in VN."}, "notes": ["The spectrum is that of independent particles, without local fields or spin–orbit coupling. The free electrons' damping isn't calculated, but taken as 0.1 eV. The transitions between bands are smeared by 0.1 eV, and their lifetimes, which would smooth peaks and dips, are left out.", "A reflectance is a flat surface's at normal incidence, and the colour is that of its mirror reflection in daylight. They and ε are means over polarisations. The film is free-standing and has that mean ε, and the sunlight is AM1.5G. The sphere is far smaller than the wavelength, and a value for a range is a mean over photon energy.", "The lowest plasmon is taken as the first energy at which ε₁ rises through zero with an ε₂ under 2, or under 5 if that zero is sharp. The strongest peak of energy loss can lie far higher. Over 8 eV ε₁ often grazes zero, so the plasmon can be many eV wide, and another zero could have counted. Its energy hasn't been tested against measurement."], "structure": {"cell": {"a": 9.678, "b": 9.722, "c": 10.621}, "sites": [["Y", "8l", 0, 0.1999, 0.239], ["Y", "8m", 0.3008, 0, 0.3205], ["Y", "8n", 0.278, 0.1816, 0], ["In", "2a", 0, 0, 0], ["In", "2c", 0.5, 0.5, 0], ["Ga", "4g", 0, 0.351, 0], ["Ga", "4j", 0.5, 0, 0.1193]], "relaxed_in": "r²SCAN", "starting_structure": "a calculated one from the Alexandria database"}, "values": {"unscreened_plasma_energy_of_free_electrons_eV": 1.31, "least_unscreened_plasma_energy_over_polarisations_eV": 1.14, "polarisation_of_plasmon_and_onset": "along a", "lowest_plasmon_eV": 12.83, "interband_onset_eV": null, "reflectance_percent": {"450 nm": 45, "550 nm": 49, "633 nm": 54, "650 nm": 54}, "permittivity_at_633_nm": {"ε1": -2.6, "ε2": 16}, "interband_ε2": {"0.5 eV": 36, "0.75 eV": 38, "1 eV": 35, "1.25 eV": 33, "1.5 eV": 25, "2 eV": 15, "3 eV": 9.4, "5 eV": 7.0}, "plasmonic_quality_−ε1/ε2_at_633_nm": 0.16, "colour_CIELAB": {"L*": 76, "a*": 2, "b*": 5, "C*": 6}, "sunlight_absorbed_by_an_opaque_piece_percent": 46, "daylight_through_a_10_nm_film_percent": 33, "width_of_hyperbolic_range_eV": 0.0, "absorption_of_a_small_sphere_in_water_um2_per_um3": {"400 to 700 nm": 21, "700 to 1350 nm": 5.1}, "mean_interband_ε2_from_800_to_2500_nm": 34}, "ground_state": {"method": "r²SCAN", "program": "dft", "energy_above_hull_meV_per_atom": 3, "magnetic_order": "none"}, "notes_on_the_results": {"notes": ["The free electrons' plasma energy is 1.31 eV (1.5 along a, 1.3 along b and 1.1 along c). The plasmon is given for light polarised along a, where the crystal conducts best. That polarisation's ε₁ first rises through zero at 0.26 eV, but with an ε₂ of 65 that is too damped to count as a plasmon. The lowest zero that is sharp, or has little loss, is the plasmon at 12.83 eV.", "For light polarised along a, the ε₂ of the transitions between bands is already over 1 at 0.3 eV, the lowest energy that is looked at, so no onset is given. A clear window, in which it stays under 1 just above the plasmon, is looked for only where the plasmon lies under 5 eV.", "At 633 nm, by axis, ε is 0.96 + 16i along a, −3.2 + 16i along b and −5.7 + 17i along c. Depending on the polarisation, it reflects 49% along a, 54% along b and 58% along c, a contrast of 9 points.", "The absorption of a small sphere of it in water has no strong, clear peak between 0.5 and 5 eV, but rises to 61 μm² per μm³ by 5 eV. The sphere's plasmon needs ε₁ near −3.5 and a small ε₂.", "From 3.92 eV to 5.34 eV, ε₁ is negative for one polarisation and positive for another, and that is the widest of several such stretches. But to count as hyperbolic it has to be larger in size than ε₂ in both, and no such range is 0.05 eV wide. Within that stretch it comes nearest at 4.32 eV, where ε is −0.67 + 6.4i along a, −1.2 + 6.7i along b and 0.96 + 5.6i along c."]}, "run_times": {"this_property": ["r²SCAN single point with independent-particle optics (18 atoms, 5×5×5 k-mesh, 302 bands, k·p interpolation between the k-points): 1.8 min on 16 vCPUs (AMD EPYC)."]}}